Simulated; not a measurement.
{"formula": "Mn5Si3O12", "space_group": "Ia-3d", "property": "relaxed structure and ground state", "method": {"name": "vdW-DF3-opt2", "program": "VASP 6.6.1", "in_general": "The crystal is relaxed with density functional theory in VASP, a plane-wave PAW code, using vdW-DF3-opt2, a nonlocal van der Waals functional, with spin. DFT starts from a learned potential's guess (PET-MAD or PET-OMat) where that lies near the starting structure, and from the starting structure too where the guess goes far. A few collinear magnetic orders are tried wherever a moment survives, and the relaxation keeps the starting symmetry unless such an order lowers it. All this is at 0 K, for perfectly ordered crystals, without zero-point energy, spin–orbit coupling or a Hubbard U. VASP gives the energies, forces and stresses, and our own optimiser moves the atoms and the cell, with the stress corrected for the finite cutoff.", "caveats": ["This functional's exchange is a GGA's, which makes a magnetic insulator's gap far too narrow, or closes it. In our test rev-vdW-DF2 gave NiCl₂ 1.0 eV, where HSE06 gave 4.2.", "The ground state's runs didn't search the filling of the open d or f shell, so a state of lower energy, perhaps with a gap, may have been missed."]}, "notes": ["This functional's exchange is a GGA's, which makes a magnetic insulator's gap far too narrow, or closes it. In our test rev-vdW-DF2 gave NiCl₂ 1.0 eV, where HSE06 gave 4.2."], "values": {"volume_Å3_per_atom": 10.28, "density_g_per_cm3": 4.45, "formation_energy_eV_per_atom": -2.151, "band_gap_eV": 0.0, "magnetic_order": "ferrimagnetic", "net_spin_moment_μB_per_formula_unit": 3.0, "largest_atomic_spin_moment_μB": 4.24}, "structure": {"cell": {"a": 11.804}, "sites": [["Mn", "16a", 0, 0, 0], ["Mn", "24c", 0.125, 0, 0.25], ["Si", "24d", 0.375, 0, 0.25], ["O", "96h", 0.035, 0.0535, 0.6566]], "relaxed_in": "vdW-DF3-opt2", "starting_structure": "a measured one from the Crystallography Open Database", "before_relaxation": {"space_group": "Ia-3d", "cell": {"a": 11.801}, "sites": [["Mn", "16a", 0, 0, 0], ["Mn", "24c", 0.125, 0, 0.25], ["Si", "24d", 0.375, 0, 0.25], ["O", "96h", 0.0362, 0.0516, 0.6569]]}}, "measured": ["Measured at 298 K: a = 11.801 Å (Arlt et al., Physics and Chemistry of Minerals, 1998; COD 9006585). That crystal was made under high pressure. The relaxed volume is 0.1% larger. In the measured cell, the relaxed fractional coordinates put every atom within 0.03 Å of its measured place."], "notes_on_the_results": {"notes": ["Relaxed Mn₅Si₃O₁₂: space group Ia-3d, 80 atoms in the primitive cell, 10.28 Å³ per atom, 4.45 g/cm³", "Neighbours: Mn1 has 6 O at 2.00 Å [MnO₆ octahedron]. Mn2 has 8 O (4 at 2.28 and 4 at 2.39 Å). Si has 4 O at 1.66 Å [SiO₄ tetrahedron, angles 100 to 114°]. O has 1 Si at 1.66 Å and 3 Mn (1 at 2.00, 1 at 2.28 and 1 at 2.39 Å). The shortest Mn–Si distance is 2.95 Å, Mn–Mn 3.30 Å and Si–Si 3.61 Å.", "Formation energy: −2.151 eV per atom, from antiferromagnetic fcc Mn (space group Fm-3m, not its usual form), Si (space group Fd-3m) and O₂ molecules.", "Magnetism: undecided, since a doubled cell would be over our limit of 80 atoms, and so no order that alternates from cell to cell was tried. The results here are for the lowest order that was found without doubling the cell, which is ferrimagnetic, with a net moment of 3.00 μB per formula unit (μ₀M = 0.170 T). Spins are opposed in 2/3 of the Mn1–Mn2 pairs at 3.30 Å and in 2/3 of the Mn2–Mn2 pairs at 3.61 Å. The moments within atomic spheres, whose radii are about 0.4 of each atom's shortest bond and so grow with it, are Mn1 3.29; Mn2 4.24 and −4.24 μB.", "This is the lowest state found from 14 collinear starts. On the structure relaxed from parallel spins, rougher runs with fewer k-points give the states these energies in meV per Mn, by the share of pairs that are opposed: this order (2/3 of Mn1–Mn2 at 3.30 Å and 2/3 of Mn2–Mn2 at 3.62 Å), −17.3; all of Mn1–Mn2 at 3.30 Å and none of Mn2–Mn2 at 3.62 Å, −13.1; 1/3 of Mn1–Mn2 at 3.30 Å and 2/3 of Mn2–Mn2 at 3.62 Å, −12.8; parallel, 0. With each relaxed and with the full k-points, this state lies 17.1 meV per Mn below parallel spins. The list leaves out further states, from +15.5 up.", "Band gap (vdW-DF3-opt2): none, or under 0.05 eV. Its Fermi level lies about 0.3 eV above a gap of about 0.5 eV, with 8 electrons between them for every 80 atoms, and about 0.3 eV below a gap of about 0.5 eV, with 8 holes between them for every 80 atoms. The density of states at the Fermi level, averaged over about 0.1 eV, is 0.40 per eV per atom. Its spin polarisation is 100%, in favour of the majority spin. It is a half-metal: the minority spin has a gap of 1.59 eV, with the Fermi level 0.80 eV above the gap's lower edge."]}, "run_times": {"this_calculation": ["The learned potential PET-OMat, first guess at the structure, which DFT may not use (80 atoms): 8 s on 4 vCPUs (Intel Xeon).", "VASP, vdW-DF3-opt2 single point, 19 runs (80 atoms, spin-polarised): from 8.2 min (3×3×3 k-mesh, light settings) to 74 min (4×4×4 k-mesh) on 32 vCPUs, summing to 9.8 h.", "The learned potential PET-OMat, finite-difference Hessian to precondition DFT's relaxation, 3 runs (80 atoms): 10 to 16 s each on 4 vCPUs (Intel Xeon), summing to 40 s.", "VASP, vdW-DF3-opt2 relaxation, 2 runs (80 atoms, 3×3×3 k-mesh, spin-polarised, 3 steps): 49 to 70 min each on 32 vCPUs.", "VASP, vdW-DF3-opt2 relaxation, unfinished (80 atoms, 3×3×3 k-mesh, spin-polarised): 10 h on 32 vCPUs (AMD EPYC).", "VASP, vdW-DF3-opt2 single point with band energies (80 atoms, 4×4×4 k-mesh, bands at 54 k-points, spin-polarised): 2.4 h on 32 vCPUs (AMD EPYC).", "Together these used 773 vCPU-hours."]}}